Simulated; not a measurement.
{"formula": "CrCl3", "space_group": "C2/m", "property": "relaxed structure and ground state", "method": {"name": "rev-vdW-DF2", "program": "VASP 6.6.1", "in_general": "The crystal is relaxed with density functional theory in VASP, a plane-wave PAW code, using rev-vdW-DF2, a nonlocal van der Waals functional, with spin. DFT starts from a learned potential's guess (PET-MAD or PET-OMat) where that lies near the starting structure, and from the starting structure too where the guess goes far. A few collinear magnetic orders are tried wherever a moment survives, and the relaxation keeps the starting symmetry unless such an order lowers it. All this is at 0 K, for perfectly ordered crystals, without zero-point energy, spin–orbit coupling or a Hubbard U. VASP gives the energies, forces and stresses, and our own optimiser moves the atoms and the cell, with the stress corrected for the finite cutoff.", "caveats": ["This functional's exchange is a GGA's, which makes a magnetic insulator's gap far too narrow, or closes it. In our test rev-vdW-DF2 gave NiCl₂ 1.0 eV, where HSE06 gave 4.2.", "An early structure has it in P3₂12. This is the accepted one at room temperature, in C2/m."]}, "notes": ["This functional's exchange is a GGA's, which makes a magnetic insulator's gap far too narrow, or closes it. In our test rev-vdW-DF2 gave NiCl₂ 1.0 eV, where HSE06 gave 4.2."], "caution": "Some of these results are doubtful; see the notes after them.", "structure": {"cell": {"a": 5.967, "b": 10.33, "c": 6.083, "beta": 108.49}, "sites": [["Cr", "4g", 0, 0.1666, 0], ["Cl", "4i", 0.2206, 0, 0.2325], ["Cl", "8j", 0.2507, 0.3235, 0.2301]], "relaxed_in": "rev-vdW-DF2", "starting_structure": "a calculated one from the Materials Project", "before_relaxation": {"space_group": "C2/m", "cell": {"a": 6, "b": 10.383, "c": 6.29, "beta": 107.49}, "sites": [["Cr", "4g", 0, 0.1667, 0], ["Cl", "4i", 0.2135, 0, 0.2234], ["Cl", "8j", 0.2481, 0.3222, 0.2224]]}}, "values": {"volume_Å3_per_atom": 22.22, "density_g_per_cm3": 2.96, "formation_energy_eV_per_atom": -1.299, "band_gap_eV": 1.54, "least_direct_gap_eV": 1.65, "magnetic_order": "ferromagnetic", "net_spin_moment_μB_per_formula_unit": 3.0, "largest_atomic_spin_moment_μB": 2.66}, "notes_on_the_results": {"notes": ["Relaxed CrCl₃: space group C2/m, 8 atoms in the primitive cell, 22.22 Å³ per atom, 2.96 g/cm³", "Neighbours: Cr has 6 Cl (2 at 2.34 and 4 at 2.35 Å) [CrCl₆ octahedron, angles 85 to 93°]. Cl1 has 2 Cr at 2.35 Å (94° apart). Cl2 has 2 Cr at 2.34 and 2.35 Å (95° apart). The shortest Cr–Cr distance is 3.44 Å.", "The strongest bonds, judged by their lengths, form layers, and the shortest contact between those is Cl–Cl at 3.62 Å.", "Formation energy: −1.299 eV per atom, from antiferromagnetic bcc Cr (space group Im-3m) and Cl₂ molecules.", "Magnetism: undecided, since the lowest states are too close to rank with confidence. One has opposed spins and no net moment, and the results here are for another, which is ferromagnetic, with a net moment of 3.00 μB per formula unit (μ₀M = 0.393 T). The moments within atomic spheres, whose radii are about 0.4 of each atom's shortest bond and so grow with it, are Cr 2.66 μB.", "No state is clearly lower than this one, of those found from 15 collinear starts. On the structure relaxed from parallel spins, rougher runs with fewer k-points give the states these energies in meV per Cr, by the share of Cr–Cr pairs that are opposed: none at 3.44 Å, all at 6.08 Å and all at 6.11 Å, −0.2; none at 3.44 Å, half at 6.08 Å and half at 6.11 Å, −0.2; parallel, 0; 1/3 at 3.44 Å, none at 6.08 Å and none at 6.11 Å, +2.4; all at 3.44 Å, all at 6.08 Å and none at 6.11 Å, +6.8. With each relaxed and with the full k-points, the best other state lies 0.1 meV per Cr lower. That is within these runs' error, and here parallel spins are shown. The gap depends on the order: in rev-vdW-DF2 and on the same k-points, the other state, with opposed spins and no net moment, has a gap that is 0.16 eV wider. In the rougher runs, an opposed order at +6.8 meV per Cr has a gap in rev-vdW-DF2 that is 0.29 eV wider than parallel spins'. The list leaves out further states, from +2.5 up.", "Band gap (rev-vdW-DF2): 1.54 eV, indirect, from the zone-boundary point k = (0, 1, 0) to a point near k = (0.14, 1, 0.36). Both edges belong to the majority spin. The least direct gap within one spin is 1.65 eV, at the zone-boundary point k = (0, 1, 0). Here k is in the reciprocal axes of the conventional cell."]}, "run_times": {"this_calculation": ["VASP, rev-vdW-DF2 single point, 9 runs (8 atoms, light settings): from 34 s (3×3×3 k-mesh) to 68 s (36 k-points, spin-polarised) on 16 vCPUs, summing to 7.1 min.", "VASP, rev-vdW-DF2 single point, 12 runs (spin-polarised, light settings): from 42 s (16 atoms, 12 k-points) to 2.5 min (32 atoms, 9 k-points) on 32 vCPUs, summing to 16 min.", "The learned potential PET-OMat, finite-difference Hessian to precondition DFT's relaxation, 5 runs: from 11 s to 12 s (both of those: 8 atoms) on 4 vCPUs (AMD EPYC), summing to 58 s.", "VASP, rev-vdW-DF2 relaxation, 4 runs (8 atoms, spin-polarised): from 2.6 min (3×3×3 k-mesh, 3 steps) to 9.0 min (120 k-points, 3 steps) on 16 vCPUs, summing to 23 min.", "VASP, rev-vdW-DF2 relaxation (16 atoms, 60 k-points, spin-polarised, 3 steps): 13 min on 32 vCPUs (AMD EPYC).", "VASP, rev-vdW-DF2 single point with band energies (8 atoms, 120 k-points, bands at 142 k-points, spin-polarised): 4.4 min on 16 vCPUs (AMD EPYC).", "Together these used 25 vCPU-hours."]}}